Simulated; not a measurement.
{"formula": "YbTl", "space_group": "Pm-3m", "property": "pair of antisites", "of": {"defect": "Tl and Yb on each other's sites", "charge": 0}, "method": {"name": "r²SCAN supercell, relaxed in a fixed cell", "program": "dft", "known_error": "It wasn't checked against measurement; in our tests larger cells changed it by up to 0.52 eV, and may change it by more where the two atoms aren't neighbours or leave their sites."}, "notes": ["Two nearby atoms of unlike elements, from among Tl and Yb, were exchanged in a supercell of 54 atoms that repeats every 11.4 Å, and all atoms were relaxed in the fixed cell.", "The values leave out spin–orbit coupling.", "The remaining notes are on the crystal's structure and ground state.", "r²SCAN binds trivalent Yb too weakly, by about 0.6 eV for each Yb atom beyond its usual error, and divalent YbCl₂ by 0.4, in our tests against measurement. It also puts Yb's filled 4f levels too high, which narrows the gap of a compound of divalent Yb or closes it."], "caution": "Some of these results are doubtful; see the notes after them.", "values": {"energy_to_exchange_two_nearby_atoms_eV": 2.08}, "structure": {"cell": {"a": 3.8}, "sites": [["Yb", "1a", 0, 0, 0], ["Tl", "1b", 0.5, 0.5, 0.5]], "relaxed_in": "r²SCAN", "starting_structure": "a measured one from the Crystallography Open Database"}, "ground_state": {"method": "r²SCAN", "program": "dft", "energy_above_hull_meV_per_atom": 0, "magnetic_order": "none"}, "notes_on_the_results": {"notes": ["Those differ slightly, which adds to the error of any difference between the runs, and can by itself fail a check.", "The pair is Tl–Yb (3.29 Å), whose exchange takes 2.08 eV.", "The mean distance to the atoms that were nearest to each site goes from 3.29 to 3.44 Å with Yb on Tl's site (1 Tl and 7 Yb, which end at 3.21 to 3.57 Å) and from 3.29 to 3.28 Å with Tl on Yb's site (1 Yb and 7 Tl).", "The final run's finer k-points raised the swap's energy by 0.11 eV, which is included. A learned potential (PET-OMat) gave DFT its first guess, and found no other low minimum by pushing the atoms around this pair, leaving aside any in which it goes back.", "The remaining notes are on the crystal's structure and ground state.", "Spin–orbit coupling takes the ground state's density of states at the Fermi level from 0.71 to 1.44 per eV per atom. So large a change may come from a sharp peak, and is then unreliable."]}, "run_times": {"this_property": ["The learned potential PET-OMat, relaxations of a supercell with an antisite pair (54 atoms, 1 defect position): 22 s on 16 vCPUs (AMD EPYC).", "r²SCAN relaxation in a fixed cell, 2 runs (54 atoms, 3×3×3 k-mesh): 61 s (3 steps) and 75 s (4 steps) on 16 vCPUs.", "r²SCAN single point, 3 runs (54 atoms): from 89 s (3×3×3 k-mesh, spin-polarised) to 2.5 min (5×5×5 k-mesh) on 16 vCPUs (AMD EPYC), summing to 5.5 min.", "r²SCAN single point, 2 runs (2 atoms): 5 s (9×9×9 k-mesh) and 6 s (15×15×15 k-mesh) on 4 vCPUs (Intel Xeon).", "r²SCAN single point (54 atoms, 3×3×3 k-mesh, spin-polarised): 36 min on 32 vCPUs (Intel Xeon).", "Together these used 21 vCPU-hours.", "Its runs, timed or not, include those on the perfect crystal."]}}